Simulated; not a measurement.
{"formula": "Cd2PdCl8", "space_group": "C2/m", "property": "relaxed structure and formation energy", "method": {"name": "r²SCAN+rVV10", "program": "dft", "known_error": "On crystals of molecules or chains in our tests, it missed measured formation enthalpies by 0.07 eV per atom and volumes by 3% on average. Its competing phases and elements may have used any of our builds. Put on one zero, their energies agreed within 0.13 meV per atom in nine of ten, but about one magnetic run in fifty ended in another state."}, "notes": ["The hull is built from a list of measured and predicted phases of these elements, in the same method. Most of those were relaxed by a learned potential and then loosely by DFT, which in a few left the potential's cell as it was.", "In our tests the cohesive energies of 22 transition metals missed by 0.4 eV per atom on average, and a compound carries its elements' errors in proportion.", "A label such as Cl1 counts that element's sites, in the structure's order.", "Our list of phases has no other structure of this formula, so none was compared.", "In our tests on compounds of Rh, Ir, Pd, Pt or Au with oxygen or a halogen, the gap in r²SCAN+rVV10 was typically 30 to 50% narrower than HSE06's, which may itself be too wide."], "values": {"formation_energy_eV_per_atom": -0.968, "energy_above_hull_meV_per_atom": 93, "cohesive_energy_eV_per_atom": 2.57, "band_gap_eV": 1.49, "gap_is_direct": false, "least_direct_gap_eV": 1.54, "density_g_per_cm3": 3.67, "volume_Å3_per_atom": 25.31, "magnetic_order": "none", "dimensions_of_bonding": 1, "is_polar": false, "nearest_neighbours_Å": {"Pd–Cl": 2.33, "Cd–Cl": 2.42}, "neighbours": {"Cd": "6 Cl (4 at 2.42 to 2.61 and 2 at 3.30 Å) [2 more Cl at 3.58 Å]", "Pd": "6 Cl at 2.33 Å [PdCl₆ octahedron, angles 86 to 94°]", "Cl1": "1 Pd at 2.33 Å and 1 Cd at 2.50 Å (Pd–Cl–Cd 108°)", "Cl2": "3 Cd (1 at 2.42 and 2 at 3.30 Å)", "Cl3": "1 Pd at 2.33 Å and 1 Cd at 2.61 Å (Pd–Cl–Cd 97°)"}, "shortest_distances_of_other_pairs_Å": {"Cd–Pd": 3.71}, "lowest_mixture_of_other_formulas": [{"formula": "CdPdCl6", "space_group": "R3", "share_of_atoms": 0.727, "formation_energy_eV_per_atom": -0.922, "structure_is_from": "our own calculations"}, {"formula": "CdCl2", "space_group": "R-3m", "share_of_atoms": 0.273, "formation_energy_eV_per_atom": -1.429, "structure_is_from": "the Materials Project"}], "energy_above_that_mixture_meV_per_atom": 93}, "structure": {"cell": {"a": 13.439, "b": 6.435, "c": 6.454, "beta": 93.79}, "sites": [["Cd", "4i", 0.1508, 0, 0.5029], ["Pd", "2a", 0, 0, 0], ["Cl", "4i", 0.1624, 0, 0.8917], ["Cl", "4i", 0.3203, 0, 0.396], ["Cl", "8j", 0.0487, 0.2476, 0.2491]], "relaxed_in": "r²SCAN+rVV10", "before_relaxation": {"source": "a calculated one from the Alexandria database", "space_group": "C2/m", "cell": {"a": 14.719, "b": 6.753, "c": 6.5, "beta": 94.04}, "sites": [["Cd", "4i", 0.1547, 0, 0.474], ["Pd", "2a", 0, 0, 0], ["Cl", "4i", 0.1446, 0, 0.8642], ["Cl", "4i", 0.3163, 0, 0.4222], ["Cl", "8j", 0.055, 0.2411, 0.2401]]}}, "notes_on_the_results": {"notes": ["DFT reaches this structure both by itself and after a learned potential has taken the relaxation's first steps. No distortion of lower symmetry was looked for, except any that an order of spins or orbitals brings, so the crystal may be unstable against one.", "Through its 6 Cl, Cd shares edges with 2 Cd and 1 Pd, and corners with 2 Cd (Cd–Cl–Cd 154°) and 1 Pd. Through its 6 Cl, Pd shares edges with 2 Cd, and corners with 2 Cd.", "The strongest bonds, judged by their lengths, form chains, and the shortest contact between those is Cl–Cl at 3.23 Å.", "The formation energy is relative to hcp Cd, fcc Pd (ferromagnetic in r²SCAN+rVV10, unlike the real metal; the moments lower that metal by about 10 meV per Pd atom) and Cl₂ molecules.", "No moments survive from a start with parallel spins.", "The band gap is indirect, from Γ to the zone-boundary point k = (0, 0, 0.5). The least direct gap lies at a point near k = (0.54, 0, −0.2). Here k is in the reciprocal axes of the conventional cell."]}, "run_times": {"relaxation_and_ground_state": ["The learned potential PET-MAD, first guess at the structure, which DFT may not use (11 atoms): 12 s on 4 vCPUs (AMD EPYC).", "r²SCAN+rVV10 single point, 2 runs (11 atoms, 36 k-points, spin-polarised): 20 to 22 s each on 4 vCPUs (Intel Xeon).", "r²SCAN+rVV10 relaxation, 4 runs (11 atoms): from 3 s (36 k-points, 2 steps) to 24 s (36 k-points, 7 steps) on 16 vCPUs, summing to 46 s.", "r²SCAN+rVV10 relaxation (11 atoms, 3×3×3 k-mesh, 5 steps): 19 s on 4 vCPUs (Intel Xeon).", "r²SCAN+rVV10 single point with band energies, 2 runs (11 atoms, 36 k-points): 5 s (bands at 42 k-points) and 11 s (bands at 85 k-points) on 16 vCPUs.", "r²SCAN+rVV10 single point with band energies (11 atoms, 36 k-points, bands at 10 k-points): 16 s on 4 vCPUs (Intel Xeon).", "Together these used 22 vCPU-minutes."]}}